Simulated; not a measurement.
{"formula": "Sr2Pd4GaSi3", "space_group": "P-4m2", "property": "Bader charges", "method": {"name": "r²SCAN, with Bader's analysis of the density", "program": "our DFT code", "known_error": "In our tests on over 100 crystals, our DFT code's and VASP's mean charges of an element differed by 0.01 e in the median, and by about 0.3 e at most, in perchlorates, where our DFT code's match a calculation with all the electrons."}, "notes": ["Sites are numbered by element in the order of the structure's list, and are given only where an element's atoms differ by 0.05 e or more.", "A Bader charge is not an oxidation state: in a salt it's usually smaller, and in an alloy it also counts how the atoms share the space.", "Our own script averages the atoms' charges, and gives any maximum of the density on a bond between two like atoms of a non-metal or metalloid to those atoms.", "Electrons between the atoms, as in an electride, count as an atom's unless the density has a maximum there."], "values": {"mean_charges_e": {"Sr": 1.4, "Pd": -0.91, "Ga": 0.3, "Si": 0.18}, "charges_of_unlike_sites_e": {"Pd1": -0.78, "Pd2": -0.79, "Pd3": -1.03, "Si1": 0.05, "Si2": 0.24}, "mean_basin_volumes_Å3": {"Sr": 17.4, "Pd": 21.6, "Ga": 15.9, "Si": 17.0}}, "structure": {"cell": {"a": 4.334, "c": 10.015}, "sites": [["Sr", "2g", 0, 0.5, 0.2508], ["Pd", "1a", 0, 0, 0], ["Pd", "1b", 0.5, 0.5, 0], ["Pd", "2g", 0, 0.5, 0.6314], ["Ga", "1c", 0.5, 0.5, 0.5], ["Si", "1d", 0, 0, 0.5], ["Si", "2g", 0, 0.5, 0.8798]], "relaxed_in": "r²SCAN", "starting_structure": "a calculated one from the Alexandria database"}, "ground_state": {"method": "r²SCAN", "program": "our DFT code", "energy_above_hull_meV_per_atom": 20, "magnetic_order": "none"}, "run_times": {"this_property": ["Our DFT code, r²SCAN single point with Bader charges (10 atoms, 486 k-points): 38 s on 4 vCPUs (AMD EPYC)."]}}